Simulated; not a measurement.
{"material": "amorphous Lu₀.₇Ga₀.₃O₁.₀₉N₀.₂₇ on Si", "family": "amorphous insulators on silicon, germanium and other cubic channels", "design": {"channel": "Si", "host": "Lu", "guest": "Ga", "share": 0.3, "nitrogen": 0.2}, "what": "one periodic stack of amorphous Lu₀.₇Ga₀.₃O₁.₀₉N₀.₂₇ and Si(001), with two interfaces", "formula": "Ga15Lu35N16O67Si88", "method": "A stack is periodic, with two abrupt interfaces on Si(001), and has no native oxide, interlayer, hydrogen or fixed charge. The insulator has just enough extra anions to take the electrons of the faces' cut bonds. The insulator was melted and quenched between the faces by the learned potential PET-MAD, with every mass set to 25 u, under restraints that keep the channel whole, its back bonds free of anions, the anions apart and the film unpolarised. Then r²SCAN relaxed it for up to about eight steps at one k-point, with the channel's inner planes held, and lined up the two sides by the potentials at their atoms. The insulator's edges are medians over 6 cells of the glass alone, which PET-MAD quenched and r²SCAN relaxed. They are from PBE0 with 1/ε∞ of exact exchange, in one snapshot of PET-MAD's zero-point and 300 K vibrations. The channel's edges are HSE06's at r²SCAN's lattice, with the valence edge raised as spin–orbit coupling raises r²SCAN's. The code is our DFT code, but for the channel's lattice and spin–orbit shift and the glass's ε∞, which are VASP's.", "check_against_measurements": {"summary": "This method failed its check, against internal photoemission from one group on 12 channels and photoemission from seven groups on silicon. Between channels, a change in the insulator's conduction edge over the channel's valence edge was 0.68 eV off (root mean square), where 0.5 was allowed and predicting no change gives 0.70. A change of insulator was 0.69 eV off for electrons, against 0.64, and 0.87 for holes, against 0.92. Without silica, both were about twice as far off as predicting no change. Against internal photoemission, the conduction edges of insulators other than silica lay 0.5 eV too low on silicon, on average, and 0.5 eV too high on germanium. Barriers for holes were 0.7 eV too high on average, and Al₂O₃'s and HfO₂'s on silicon 0.9 to 2.3 eV too high. Nine of the alloy channels weren't compared, SiGe among them. The channel's gap, which the barrier for electrons subtracts, is unchecked, as are the density, the permittivity and the bonds.", "properties": {}}, "caveats": ["The potential feels no long-range field, and it sets where the ions near the interface end up, and so the interface's dipole. Melting eight pairs again in r²SCAN moved their mean barriers by up to 0.7 eV, and the standard errors leave that out.", "A stack has a gap if r²SCAN gives it over 0.3 eV at its one k-point. The others are averaged in, and the mean is unsound if they are the majority.", "By our own rule, a cell is partly crystallised if its cations' strongest Bragg peak is over half a perfect crystal's. Glassy ones have 0.15 to 0.4 of it, and some lie between.", "The hybrid's gaps of these glasses can miss those of real films by about 2 eV either way. Silica's is 9.9 eV against a measured 8.9 (Afanas'ev and Stesmans, 2000)."], "against_photoemission": "This very pair wasn't compared. In the check's Lu₂O₃ on Si, the insulator's conduction edge over the channel's valence edge is 0.32 eV below one group's measured value, and the barrier for holes is 0.57 eV above what follows from that group's gap of the insulator. Nitrogen moves the valence edge, and this design may miss by another amount.", "this_stack": {"electron_barrier_ev": 1.534, "hole_barrier_ev": 1.548, "r2scan_gap_at_one_k_point_ev": 0.32}, "mean_of_all_stacks": {"electron_barrier_ev": 1.0, "hole_barrier_ev": 2.075, "percent_with_a_gap": 60.0}, "partly_crystallised": false, "strongest_bragg_peak_of_the_cations": 0.277, "mean_atom_of_the_channel_faces": {"bonds_to_insulator_anions": 2.125, "bonds_to_insulator_cations": 0.0, "bonds_along_the_face": 0.0, "share_with_under_four_bonds": 0.0}, "largest_force_left_ev_angstrom": 0.766, "quench_ps": 13.8, "structure_from_learned_potential": {"lattice_angstrom": [[10.88, 0.0, 0.0], [0.0, 10.88, 0.0], [0.0, 0.0, 30.394]], "sites_fractional": [["Si", 0.9588, 0.9832, 0.4488], ["Si", 0.263, 0.2585, 0.4408], ["Si", 0.9802, 0.4791, 0.4432], ["Si", 0.2751, 0.7593, 0.4529], ["Si", 0.4656, 0.9924, 0.4477], ["Si", 0.779, 0.2755, 0.4496], ["Si", 0.4811, 0.4539, 0.448], ["Si", 0.7542, 0.7645, 0.4513], ["Si", 0.1201, 0.3714, 0.3992], ["Si", 0.3714, 0.1225, 0.3961], ["Si", 0.1189, 0.8683, 0.4101], ["Si", 0.3791, 0.617, 0.4066], ["Si", 0.6255, 0.3619, 0.4019], ["Si", 0.8724, 0.1293, 0.4013], ["Si", 0.6159, 0.8768, 0.4062], ["Si", 0.8627, 0.6223, 0.4036], ["Si", 0.9996, 0.2456, 0.3558], ["Si", 0.2392, 0.9918, 0.3588], ["Si", 0.9965, 0.7475, 0.3607], ["Si", 0.2494, 0.5018, 0.3587], ["Si", 0.501, 0.2458, 0.3556], ["Si", 0.744, 0.9992, 0.3593], ["Si", 0.499, 0.7466, 0.3599], ["Si", 0.7434, 0.497, 0.3581], ["Si", 0.125, 0.125, 0.3132], ["Si", 0.375, 0.375, 0.3132], ["Si", 0.125, 0.625, 0.3132], ["Si", 0.375, 0.875, 0.3132], ["Si", 0.625, 0.125, 0.3132], ["Si", 0.875, 0.375, 0.3132], ["Si", 0.625, 0.625, 0.3132], ["Si", 0.875, 0.875, 0.3132], ["Si", 0.0, 0.0, 0.2685], ["Si", 0.25, 0.25, 0.2685], ["Si", 0.0, 0.5, 0.2685], ["Si", 0.25, 0.75, 0.2685], ["Si", 0.5, 0.0, 0.2685], ["Si", 0.75, 0.25, 0.2685], ["Si", 0.5, 0.5, 0.2685], ["Si", 0.75, 0.75, 0.2685], ["Si", 0.125, 0.375, 0.2237], ["Si", 0.375, 0.125, 0.2237], ["Si", 0.125, 0.875, 0.2237], ["Si", 0.375, 0.625, 0.2237], ["Si", 0.625, 0.375, 0.2237], ["Si", 0.875, 0.125, 0.2237], ["Si", 0.625, 0.875, 0.2237], ["Si", 0.875, 0.625, 0.2237], ["Si", 0.0, 0.25, 0.179], ["Si", 0.25, 0.0, 0.179], ["Si", 0.0, 0.75, 0.179], ["Si", 0.25, 0.5, 0.179], ["Si", 0.5, 0.25, 0.179], ["Si", 0.75, 0.0, 0.179], ["Si", 0.5, 0.75, 0.179], ["Si", 0.75, 0.5, 0.179], ["Si", 0.125, 0.125, 0.1342], ["Si", 0.375, 0.375, 0.1342], ["Si", 0.125, 0.625, 0.1342], ["Si", 0.375, 0.875, 0.1342], ["Si", 0.625, 0.125, 0.1342], ["Si", 0.875, 0.375, 0.1342], ["Si", 0.625, 0.625, 0.1342], ["Si", 0.875, 0.875, 0.1342], ["Si", 0.0024, 0.9984, 0.0908], ["Si", 0.248, 0.2556, 0.0889], ["Si", 0.0042, 0.4977, 0.0853], ["Si", 0.2561, 0.7444, 0.0885], ["Si", 0.5026, 0.9969, 0.0873], ["Si", 0.7523, 0.2483, 0.0895], ["Si", 0.4971, 0.504, 0.0875], ["Si", 0.7514, 0.7451, 0.0863], ["Si", 0.1389, 0.3807, 0.0376], ["Si", 0.3741, 0.1307, 0.046], ["Si", 0.1306, 0.8746, 0.047], ["Si", 0.3805, 0.6303, 0.0387], ["Si", 0.6253, 0.3723, 0.0462], ["Si", 0.8824, 0.1251, 0.0462], ["Si", 0.6255, 0.8684, 0.0395], ["Si", 0.8777, 0.6181, 0.0383], ["Si", 0.025, 0.2278, 0.9996], ["Si", 0.2396, 0.0181, 0.0019], ["Si", 0.9917, 0.7734, 0.9997], ["Si", 0.2862, 0.4789, 0.9838], ["Si", 0.4824, 0.2711, 0.0005], ["Si", 0.7877, 0.9808, 0.9988], ["Si", 0.5549, 0.7273, 0.9773], ["Si", 0.7326, 0.4922, 0.9941], ["Lu", 0.7011, 0.3668, 0.6176], ["Ga", 0.9186, 0.7546, 0.5772], ["O", 0.8842, 0.1352, 0.8694], ["O", 0.6938, 0.9697, 0.548], ["O", 0.741, 0.4141, 0.9476], ["O", 0.8341, 0.3725, 0.5688], ["O", 0.613, 0.217, 0.5747], ["O", 0.0881, 0.1841, 0.7995], ["O", 0.081, 0.5585, 0.4689], ["N", 0.7431, 0.7395, 0.6019], ["O", 0.4355, 0.9105, 0.7245], ["O", 0.9627, 0.2574, 0.952], ["O", 0.3599, 0.065, 0.7977], ["O", 0.1989, 0.7788, 0.7232], ["O", 0.4889, 0.5252, 0.8637], ["O", 0.1143, 0.128, 0.5635], ["O", 0.5466, 0.2122, 0.9562], ["O", 0.7059, 0.7196, 0.5004], ["Lu", 0.2242, 0.9809, 0.7249], ["Lu", 0.267, 0.7431, 0.9542], ["Lu", 0.7043, 0.5904, 0.725], ["O", 0.5966, 0.7423, 0.6949], ["Ga", 0.8057, 0.2632, 0.7183], ["O", 0.1033, 0.6161, 0.859], ["Lu", 0.1332, 0.5507, 0.5357], ["O", 0.2419, 0.9048, 0.562], ["O", 0.7415, 0.1966, 0.4936], ["O", 0.2248, 0.6536, 0.5909], ["O", 0.7189, 0.6314, 0.7937], ["O", 0.3038, 0.4408, 0.5662], ["Ga", 0.6471, 0.8032, 0.5544], ["O", 0.4894, 0.7513, 0.5682], ["Ga", 0.1486, 0.2371, 0.8669], ["Lu", 0.7696, 0.5178, 0.5297], ["Lu", 0.2987, 0.2423, 0.7801], ["Lu", 0.5623, 0.6423, 0.6293], ["Ga", 0.1952, 0.2814, 0.576], ["O", 0.3824, 0.6398, 0.6636], ["N", 0.1515, 0.0724, 0.8844], ["Lu", 0.5409, 0.3586, 0.7114], ["N", 0.0374, 0.0586, 0.6937], ["O", 0.6233, 0.3002, 0.8681], ["N", 0.4725, 0.0005, 0.8827], ["Lu", 0.5466, 0.4126, 0.92], ["O", 0.8813, 0.0859, 0.5874], ["O", 0.1234, 0.9041, 0.7921], ["O", 0.1999, 0.1699, 0.4755], ["Lu", 0.2863, 0.4707, 0.6375], ["O", 0.2844, 0.8096, 0.8859], ["O", 0.5211, 0.016, 0.6434], ["Lu", 0.5322, 0.1467, 0.8351], ["O", 0.6364, 0.5998, 0.9766], ["O", 0.3557, 0.1968, 0.5689], ["O", 0.4432, 0.3418, 0.65], ["N", 0.4809, 0.0709, 0.4946], ["Lu", 0.407, 0.6934, 0.738], ["O", 0.8613, 0.8693, 0.4567], ["Ga", 0.8807, 0.9556, 0.5451], ["O", 0.6265, 0.8247, 0.9437], ["O", 0.6908, 0.8198, 0.8628], ["Lu", 0.8333, 0.31, 0.8907], ["O", 0.2954, 0.3159, 0.8474], ["Lu", 0.6144, 0.4439, 0.8105], ["Lu", 0.9453, 0.2327, 0.5371], ["Ga", 0.8353, 0.8071, 0.6551], ["O", 0.4948, 0.291, 0.7802], ["N", 0.14, 0.5516, 0.6824], ["O", 0.9651, 0.8987, 0.8847], ["Lu", 0.2816, 0.0618, 0.5267], ["Lu", 0.4702, 0.3619, 0.5491], ["O", 0.6202, 0.0142, 0.7936], ["Lu", 0.8885, 0.5944, 0.8296], ["O", 0.2908, 0.5844, 0.7857], ["O", 0.451, 0.6948, 0.9396], ["N", 0.8716, 0.3902, 0.4709], ["O", 0.2655, 0.6984, 0.5019], ["Ga", 0.1705, 0.5392, 0.7469], ["O", 0.8766, 0.9495, 0.7657], ["Ga", 0.9762, 0.533, 0.7013], ["Lu", 0.7252, 0.8383, 0.7982], ["Lu", 0.9955, 0.3576, 0.798], ["O", 0.5574, 0.4666, 0.4934], ["O", 0.8154, 0.4056, 0.8275], ["O", 0.0644, 0.7142, 0.9569], ["Lu", 0.5002, 0.7907, 0.8754], ["O", 0.9574, 0.0467, 0.4974], ["Lu", 0.9843, 0.031, 0.8207], ["Ga", 0.6185, 0.1135, 0.5247], ["O", 0.2442, 0.9583, 0.6538], ["Ga", 0.3019, 0.9956, 0.8994], ["O", 0.3666, 0.3577, 0.4624], ["O", 0.3599, 0.885, 0.4598], ["Ga", 0.4667, 0.9443, 0.7836], ["N", 0.9997, 0.5618, 0.7654], ["O", 0.9209, 0.7773, 0.8147], ["O", 0.4897, 0.7846, 0.8013], ["Lu", 0.007, 0.7825, 0.7521], ["O", 0.6021, 0.4927, 0.5775], ["N", 0.9992, 0.8156, 0.6293], ["Lu", 0.6992, 0.0767, 0.6233], ["O", 0.6914, 0.2327, 0.6695], ["O", 0.1201, 0.1087, 0.9846], ["O", 0.7477, 0.0465, 0.952], ["Ga", 0.3212, 0.7618, 0.5576], ["Ga", 0.8738, 0.0475, 0.7154], ["O", 0.2914, 0.1691, 0.7126], ["O", 0.8714, 0.6833, 0.6993], ["Lu", 0.2877, 0.5133, 0.8555], ["Lu", 0.0734, 0.0102, 0.6221], ["O", 0.163, 0.3664, 0.7526], ["Lu", 0.9764, 0.0548, 0.9263], ["O", 0.8676, 0.612, 0.8998], ["N", 0.8979, 0.8835, 0.9779], ["N", 0.1909, 0.2817, 0.6366], ["Lu", 0.1124, 0.8063, 0.8531], ["O", 0.5193, 0.5303, 0.7452], ["O", 0.6523, 0.4983, 0.6659], ["N", 0.757, 0.9511, 0.6791], ["O", 0.925, 0.3707, 0.6905], ["N", 0.0386, 0.3718, 0.8688], ["Lu", 0.5445, 0.0182, 0.9484], ["Lu", 0.1908, 0.7468, 0.6529], ["Lu", 0.1009, 0.2549, 0.6955], ["Lu", 0.3611, 0.1531, 0.6438], ["N", 0.2396, 0.5362, 0.9346], ["O", 0.9425, 0.6119, 0.5465], ["O", 0.7159, 0.389, 0.745], ["N", 0.3246, 0.9536, 0.9614], ["Lu", 0.0435, 0.5306, 0.9181], ["Ga", 0.5792, 0.9145, 0.6882], ["O", 0.0873, 0.3629, 0.5387], ["Lu", 0.8163, 0.7945, 0.9139], ["N", 0.406, 0.3857, 0.9747]]}, "structure_after_r2scan": {"lattice_angstrom": [[10.88, 0.0, 0.0], [0.0, 10.88, 0.0], [0.0, 0.0, 30.394]], "sites_fractional": [["Si", 0.963, 0.9873, 0.4491], ["Si", 0.2653, 0.2602, 0.4429], ["Si", 0.9809, 0.4852, 0.4441], ["Si", 0.2756, 0.7624, 0.4521], ["Si", 0.4652, 0.994, 0.4491], ["Si", 0.782, 0.2786, 0.4486], ["Si", 0.4847, 0.4542, 0.4532], ["Si", 0.7585, 0.7703, 0.452], ["Si", 0.1234, 0.3744, 0.4], ["Si", 0.3717, 0.1239, 0.3961], ["Si", 0.1201, 0.8712, 0.4097], ["Si", 0.3824, 0.6164, 0.4083], ["Si", 0.625, 0.3664, 0.4034], ["Si", 0.8747, 0.1312, 0.4008], ["Si", 0.6175, 0.8799, 0.4057], ["Si", 0.8613, 0.627, 0.4024], ["Si", 0.0021, 0.2488, 0.3566], ["Si", 0.2406, 0.9929, 0.3589], ["Si", 0.9979, 0.7497, 0.3606], ["Si", 0.2526, 0.5029, 0.3594], ["Si", 0.5024, 0.2481, 0.3566], ["Si", 0.7463, 0.0009, 0.3593], ["Si", 0.4996, 0.7467, 0.3606], ["Si", 0.7436, 0.4977, 0.3585], ["Si", 0.125, 0.125, 0.3132], ["Si", 0.375, 0.375, 0.3132], ["Si", 0.125, 0.625, 0.3132], ["Si", 0.375, 0.875, 0.3132], ["Si", 0.625, 0.125, 0.3132], ["Si", 0.875, 0.375, 0.3132], ["Si", 0.625, 0.625, 0.3132], ["Si", 0.875, 0.875, 0.3132], ["Si", 0.0, 0.0, 0.2685], ["Si", 0.25, 0.25, 0.2685], ["Si", 0.0, 0.5, 0.2685], ["Si", 0.25, 0.75, 0.2685], ["Si", 0.5, 0.0, 0.2685], ["Si", 0.75, 0.25, 0.2685], ["Si", 0.5, 0.5, 0.2685], ["Si", 0.75, 0.75, 0.2685], ["Si", 0.125, 0.375, 0.2237], ["Si", 0.375, 0.125, 0.2237], ["Si", 0.125, 0.875, 0.2237], ["Si", 0.375, 0.625, 0.2237], ["Si", 0.625, 0.375, 0.2237], ["Si", 0.875, 0.125, 0.2237], ["Si", 0.625, 0.875, 0.2237], ["Si", 0.875, 0.625, 0.2237], ["Si", 0.0, 0.25, 0.179], ["Si", 0.25, 0.0, 0.179], ["Si", 0.0, 0.75, 0.179], ["Si", 0.25, 0.5, 0.179], ["Si", 0.5, 0.25, 0.179], ["Si", 0.75, 0.0, 0.179], ["Si", 0.5, 0.75, 0.179], ["Si", 0.75, 0.5, 0.179], ["Si", 0.125, 0.125, 0.1342], ["Si", 0.375, 0.375, 0.1342], ["Si", 0.125, 0.625, 0.1342], ["Si", 0.375, 0.875, 0.1342], ["Si", 0.625, 0.125, 0.1342], ["Si", 0.875, 0.375, 0.1342], ["Si", 0.625, 0.625, 0.1342], ["Si", 0.875, 0.875, 0.1342], ["Si", 0.0022, 0.0026, 0.0907], ["Si", 0.2515, 0.2502, 0.0923], ["Si", 0.9973, 0.5011, 0.0902], ["Si", 0.2481, 0.7455, 0.0883], ["Si", 0.5014, 0.0003, 0.0867], ["Si", 0.7515, 0.2507, 0.0894], ["Si", 0.495, 0.4981, 0.0884], ["Si", 0.752, 0.7479, 0.0871], ["Si", 0.1497, 0.3984, 0.0507], ["Si", 0.3821, 0.1435, 0.0451], ["Si", 0.1362, 0.8862, 0.0467], ["Si", 0.3155, 0.5665, 0.0475], ["Si", 0.6311, 0.381, 0.0454], ["Si", 0.8889, 0.137, 0.0455], ["Si", 0.6336, 0.8784, 0.0402], ["Si", 0.8827, 0.6238, 0.0411], ["Si", 0.038, 0.2508, 0.0028], ["Si", 0.2471, 0.0336, 0.0017], ["Si", 0.9972, 0.7764, 0.004], ["Si", 0.3283, 0.5213, 0.9734], ["Si", 0.4917, 0.2876, 0.9982], ["Si", 0.7953, 0.9863, 0.9988], ["Si", 0.5628, 0.7443, 0.9816], ["Si", 0.7399, 0.5088, 0.9955], ["Lu", 0.7653, 0.422, 0.6272], ["Ga", 0.9196, 0.7758, 0.5783], ["O", 0.895, 0.1542, 0.8714], ["O", 0.6983, 0.9826, 0.5443], ["O", 0.7533, 0.4371, 0.9476], ["O", 0.8419, 0.3744, 0.5667], ["O", 0.6117, 0.2273, 0.5707], ["O", 0.0995, 0.2272, 0.8003], ["O", 0.0643, 0.5792, 0.4709], ["N", 0.7441, 0.7721, 0.6054], ["O", 0.4339, 0.9523, 0.7225], ["O", 0.9728, 0.2809, 0.956], ["O", 0.3685, 0.1079, 0.798], ["O", 0.198, 0.8227, 0.7185], ["O", 0.5088, 0.5852, 0.8664], ["O", 0.1208, 0.1487, 0.5646], ["O", 0.5605, 0.2153, 0.9589], ["O", 0.7128, 0.7239, 0.501], ["Lu", 0.2241, 0.0229, 0.7237], ["Lu", 0.2619, 0.7772, 0.9466], ["Lu", 0.7038, 0.6374, 0.7259], ["O", 0.5958, 0.7826, 0.6948], ["Ga", 0.8107, 0.3095, 0.7188], ["O", 0.1058, 0.643, 0.8567], ["Lu", 0.1284, 0.5671, 0.5364], ["O", 0.2613, 0.9139, 0.5678], ["O", 0.7465, 0.1992, 0.492], ["O", 0.2241, 0.6715, 0.5907], ["O", 0.7217, 0.6736, 0.7952], ["O", 0.3059, 0.4616, 0.5653], ["Ga", 0.6543, 0.8186, 0.5533], ["O", 0.4969, 0.7586, 0.5656], ["Ga", 0.1605, 0.2868, 0.866], ["Lu", 0.7724, 0.5205, 0.5285], ["Lu", 0.306, 0.2862, 0.7788], ["Lu", 0.5692, 0.6713, 0.6285], ["Ga", 0.2025, 0.3079, 0.5738], ["O", 0.3861, 0.6752, 0.6622], ["N", 0.1684, 0.1238, 0.885], ["Lu", 0.544, 0.4024, 0.7069], ["N", 0.0394, 0.1037, 0.6951], ["O", 0.6276, 0.3375, 0.8671], ["N", 0.479, 0.0315, 0.8798], ["Lu", 0.5649, 0.4527, 0.9176], ["O", 0.8833, 0.1032, 0.5864], ["O", 0.135, 0.9458, 0.7896], ["O", 0.2036, 0.1703, 0.4774], ["Lu", 0.2809, 0.5096, 0.6354], ["O", 0.3102, 0.7901, 0.8789], ["O", 0.5247, 0.0581, 0.6441], ["Lu", 0.5405, 0.1831, 0.8325], ["O", 0.6398, 0.6143, 0.9782], ["O", 0.3592, 0.2172, 0.5714], ["O", 0.4462, 0.3821, 0.6443], ["N", 0.4784, 0.0711, 0.4957], ["Lu", 0.4085, 0.7341, 0.7326], ["O", 0.8648, 0.8747, 0.4579], ["Ga", 0.8815, 0.9695, 0.5444], ["O", 0.601, 0.8224, 0.9377], ["O", 0.7029, 0.8736, 0.8621], ["Lu", 0.8416, 0.3339, 0.8893], ["O", 0.2993, 0.3729, 0.8452], ["Lu", 0.6229, 0.48, 0.8079], ["Lu", 0.9533, 0.2427, 0.5337], ["Ga", 0.8364, 0.8499, 0.654], ["O", 0.5026, 0.3303, 0.7794], ["N", 0.1415, 0.5919, 0.6819], ["O", 0.0099, 0.9161, 0.8924], ["Lu", 0.2879, 0.0742, 0.5315], ["Lu", 0.4876, 0.3843, 0.565], ["O", 0.627, 0.0558, 0.79], ["Lu", 0.8921, 0.6356, 0.8289], ["O", 0.2889, 0.642, 0.784], ["O", 0.4225, 0.6983, 0.9742], ["N", 0.875, 0.3924, 0.4695], ["O", 0.2609, 0.707, 0.5018], ["Ga", 0.1725, 0.582, 0.7453], ["O", 0.8844, 0.9945, 0.7658], ["Ga", 0.977, 0.5806, 0.6994], ["Lu", 0.7333, 0.8835, 0.7967], ["Lu", 0.0016, 0.3989, 0.7978], ["O", 0.5587, 0.4656, 0.4992], ["O", 0.8197, 0.4423, 0.8274], ["O", 0.0781, 0.7158, 0.964], ["Lu", 0.5151, 0.8077, 0.8669], ["O", 0.9657, 0.0539, 0.4971], ["Lu", 0.0006, 0.0704, 0.8182], ["Ga", 0.6177, 0.1256, 0.522], ["O", 0.2433, 0.0066, 0.6529], ["Ga", 0.3171, 0.0545, 0.8986], ["O", 0.3675, 0.36, 0.4618], ["O", 0.3654, 0.8828, 0.4593], ["Ga", 0.4721, 0.9868, 0.7801], ["N", 0.0005, 0.6022, 0.7644], ["O", 0.9346, 0.8211, 0.8155], ["O", 0.508, 0.8275, 0.7964], ["Lu", 0.0115, 0.8219, 0.7486], ["O", 0.6364, 0.5168, 0.5825], ["N", 0.0019, 0.8506, 0.6301], ["Lu", 0.7004, 0.1203, 0.6206], ["O", 0.6999, 0.2766, 0.6677], ["O", 0.1295, 0.1301, 0.9877], ["O", 0.7533, 0.0352, 0.9497], ["Ga", 0.329, 0.7688, 0.5551], ["Ga", 0.8764, 0.087, 0.7141], ["O", 0.2923, 0.2127, 0.7124], ["O", 0.8704, 0.7284, 0.7002], ["Lu", 0.302, 0.573, 0.8532], ["Lu", 0.0641, 0.0515, 0.6238], ["O", 0.1675, 0.4102, 0.7524], ["Lu", 0.0048, 0.0883, 0.9249], ["O", 0.8763, 0.6518, 0.8999], ["N", 0.8961, 0.8775, 0.9825], ["N", 0.1877, 0.3163, 0.6349], ["Lu", 0.1309, 0.832, 0.847], ["O", 0.519, 0.5697, 0.7455], ["O", 0.6546, 0.5362, 0.669], ["N", 0.7586, 0.9927, 0.6798], ["O", 0.9134, 0.4247, 0.6816], ["N", 0.0304, 0.3981, 0.8703], ["Lu", 0.5517, 0.0268, 0.9451], ["Lu", 0.1981, 0.7945, 0.6469], ["Lu", 0.1016, 0.3006, 0.6941], ["Lu", 0.3578, 0.1822, 0.6436], ["N", 0.2519, 0.5613, 0.9293], ["O", 0.9382, 0.6194, 0.5557], ["O", 0.719, 0.4328, 0.7447], ["N", 0.3216, 0.977, 0.9567], ["Lu", 0.0494, 0.5588, 0.9158], ["Ga", 0.5827, 0.9539, 0.687], ["O", 0.0922, 0.378, 0.5343], ["Lu", 0.8317, 0.8362, 0.9121], ["N", 0.424, 0.4044, 0.9696]]}, "definitions": "The barrier for holes is the channel's valence edge less the insulator's, and that for electrons is the insulator's conduction edge less the channel's. By our own rule, the glass's valence edge passes over one filled level for every 20 anions, which in oxides usually puts it 0.2 to 0.7 eV under the highest, and with nitrogen can put it further. Its conduction edge passes over up to as many empty levels that are spread over fewer than ten atoms.", "run_times": ["r²SCAN and HSE06 on the channel's crystal in our DFT code (8 atoms): 26 s on 16 vCPUs (Intel Xeon).", "melt, quench and vibrations of the glass with PET-MAD, 6 runs (111 atoms): 1,173 to 3,582 s each on 4 vCPUs (AMD EPYC, Intel Xeon).", "r²SCAN relaxation of the glass in our DFT code, 6 runs (111 atoms): 244 to 624 s each on 16 vCPUs (AMD EPYC, Intel Xeon).", "levels of the glass in our DFT code, once with HSE06 and twice with dielectric-dependent PBE0, 6 runs (111 atoms): 825 to 2,469 s each on 16 vCPUs (Intel Xeon).", "melt and quench of the insulator on the channel with PET-MAD, 10 runs (221 atoms): 645 to 1,424 s each on 16 vCPUs (AMD EPYC, Intel Xeon).", "r²SCAN relaxation of the stack in our DFT code, 10 runs (221 atoms): 198 to 545 s each on 16 vCPUs (AMD EPYC, Intel Xeon)."]}